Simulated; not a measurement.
{"formula": "Co4Ir5", "space_group": "I4/mmm", "property": "altermagnetism and spin splitting", "method": {"name": "r²SCAN", "program": "dft", "known_error": "Its classing of a given order agreed with a second analysis for all 137 antiferromagnets in our tests, so it is as sure as the calculated order and structure."}, "notes": ["The values leave out spin–orbit coupling.", "The remaining notes are on the crystal's structure and ground state.", "r²SCAN puts the magnetic metals Cr, Fe and Co too low in energy beside many of their compounds, so one that has been made can seem unstable, most of all where that element is among its competing phases.", "r²SCAN can give a metal moments that are too large, or that the real one lacks, and can choose the wrong order."], "caution": "The crystal's structure or ground state is in some doubt; see the notes after the results.", "structure": {"cell": {"a": 7.874, "c": 3.767}, "sites": [["Co", "8i", 0.3354, 0, 0], ["Ir", "2a", 0, 0, 0], ["Ir", "8h", 0.3317, 0.3317, 0]], "relaxed_in": "r²SCAN", "starting_structure": "a calculated one from the Alexandria database"}, "values": {"is_altermagnet": false, "largest_spin_moment_within_a_sphere_μB": 1.97, "best_other_order_less_best_altermagnet_meV_per_magnetic_atom": -118}, "ground_state": {"method": "r²SCAN", "program": "dft", "energy_above_hull_meV_per_atom": 86, "magnetic_order": "antiferromagnetic"}, "notes_on_the_results": {"notes": ["In the calculated order, spins are parallel out to 2.63 Å, and opposed in half of the Co–Co pairs at 3.73 Å and in none at 3.77 Å. The real crystal's pattern can be another.", "It isn't an altermagnet, since a translation takes one spin's atoms to the other's, which makes the two spins' bands the same at every k-point. Of the orders that were searched, the best altermagnet lies 118 meV per Co higher. That compares the best order of each sort on the structure and k-points of the search's rougher runs, and so leaves out what each gains by relaxing.", "The remaining notes are on the crystal's structure and ground state.", "In its magnetic order, a distortion strains the crystal by up to 0.5% and shifts atoms by up to 0.04 Å, which is averaged out in the structure that is given."]}}